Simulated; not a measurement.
{"formula": "ZnSO4", "space_group": "Pmn2_1", "property": "spin–orbit splittings at the band edges", "method": {"name": "r²SCAN with spin–orbit coupling", "program": "dft", "known_error": "In our tests on 11 semiconductors with no atom heavier than tellurium, r²SCAN's split-off energies were typically 5% under the measured ones (in Carrier and Wei, arXiv:cond-mat/0403409), while its gaps are usually too narrow, and its spin splittings have had only one test against measurement (Sakano et al., arXiv:1205.3005)."}, "notes": ["The bands, and so the gap, were made self-consistent with spin–orbit coupling, with no atom moved.", "Coordinates of k are in the reciprocal axes of the conventional cell.", "The remaining notes are on the crystal's structure and ground state.", "The gap in r²SCAN is typically 20 to 30% too narrow, by our tests."], "structure": {"cell": {"a": 5.879, "b": 4.7, "c": 4.638}, "sites": [["Zn", "2a", 0, 0.0885, 0], ["S", "2a", 0, 0.6669, 0.4381], ["O", "2a", 0, 0.3704, 0.3468], ["O", "2a", 0, 0.6953, 0.7517], ["O", "4b", 0.2001, 0.8216, 0.3093]], "relaxed_in": "r²SCAN", "starting_structure": "a calculated one from the Open Quantum Materials Database"}, "values": {"r²SCAN_gap_without_the_coupling_eV": 4.9, "r²SCAN_gap_with_the_coupling_eV": 4.9, "valence_top_at": "zone-boundary point k = (0, 0.5, 0)", "conduction_bottom_at": "Γ", "valence_spin_splitting_meV": 0, "valence_spin_splitting_coefficient_α_eV_Å": "under 0.05", "conduction_spin_splitting_meV": 0, "conduction_spin_splitting_coefficient_α_eV_Å": "under 0.05"}, "ground_state": {"method": "r²SCAN", "program": "dft", "energy_above_hull_meV_per_atom": 29, "magnetic_order": "none"}, "notes_on_the_results": {"notes": ["Without the coupling, the valence edge at the zone-boundary point k = (0, 0.5, 0) has three levels within 239 meV. With it, the second pair of levels there lies 158 meV lower than the first, and the third 240 meV lower. The closest fit to one threefold level has a split-off energy of 32 meV. That doesn't count as a value, since unrelated levels can fit so small an energy by chance.", "Without the coupling, the conduction edge isn't a threefold level that lies clear of the other bands, so it gets no split-off energy.", "Spins at the valence edge: the band's two branches lie within 1 meV of each other. Near the zone-boundary point k = (0, 0.5, 0) they have no splitting that is linear in k, or one with a coefficient under 0.05 eV Å. The fit gives about 0.015, which is too small to be resolved here.", "Spins at the conduction edge: the band's two branches lie within 1 meV of each other. Near Γ they have no splitting that is linear in k, or one with a coefficient under 0.05 eV Å.", "The remaining notes are on the crystal's structure and ground state.", "The crystal lies 29 meV per atom above another structure of this formula, one built by analogy with a form of MgSO₄, in space group Cmcm.", "Another structure of this formula, a measured one (COD 9009831) in space group Pnma, lies 27 meV per atom below the crystal."]}, "run_times": {"this_property": ["r²SCAN+SOC single point with band energies (12 atoms, 72 k-points, with a search for the band edges over many further k-points): 18 s on 16 vCPUs (Intel Xeon)."]}}